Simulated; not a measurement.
{"film": "amorphous In–Zn oxide (In:Zn = 5:1)", "defect": "two H in an oxygen vacancy", "method": "Plane-wave PAW DFT in VASP 6.6.1, with the potentials In_d, Ga_d_GW, Zn, O and H, at 450 eV, in a periodic amorphous cell of about 72 metal atoms, made self-consistent at the one k-point (¼, ¼, ¼). Each run begins with a rough one in PBEsol, which in a charged cell gives a BRMIX warning, as it starts from neutral atoms. Every run is a single point at a structure that r²SCAN relaxed in our DFT code, in a cell that a learned potential had quenched. A defect's structure is a minimum from a search about one site. It needn't be the lowest there, nor its charge the stable one. The cell has one defect for about 100 O, and a uniform background cancels any charge. Its O are matched to the perfect film's by the least movement, which also names any vacant site, and a distance from the defect is from the nearest of that site and its H. r²SCAN and LAK are meta-GGAs, and HSE06 is a screened hybrid. A quadrupole coupling, as NMR sees it, is C_Q = eQV_zz/h, where V_zz is the largest principal value in size of the electric field gradient at the nucleus, with the atoms at rest and no spin. η is that tensor's asymmetry, from 0 to 1, and near 1 the sign of C_Q means little. Q is 2.85783 for ²H, −25.58 for ¹⁷O, 772 for ¹¹⁵In, 107 for ⁷¹Ga and 122 for ⁶⁷Zn, in mb (Pyykkö, Mol. Phys. 116, 1328, 2018), the last good to 8%. The cores are frozen, so their polarisation is left out. The atoms described are any H, any hydroxyl's O, the nearest metal to any H on metal and, where electrons are trapped, the nearby metal or pair of metals whose spheres gain most s electrons in r²SCAN. Beside an H, those must also match the metals that hold the electrons in our DFT code. If that leaves no O or no metal, the most changed one is added, which is that within 4 Å whose 1s level the defect moves most, up or down. In, Ga and Zn count as bonded to O within 2.65, 2.35 and 2.5 Å, and to H within 2.45, 2.2 and 2.25, and H to O within 1.3.", "film's_making": "The film is modelled by 7 cubic, periodic and stoichiometric cells of 174 atoms, with no surface and no hydrogen of their own. A learned potential cooled each from a melt, at 30 K/ps from 1,900 to 700 K, at no pressure. Most compositions were cooled more slowly, but those like this one then tend to crystallise. 1 more of this film's cells was dropped for beginning to crystallise. r²SCAN relaxed the cells to zero pressure, though a cube keeps a shear stress of about 1 GPa, and aged them: it put a vacancy (neutral, and +2) or a proton at each O, or a hydride beside each metal atom, relaxed, undid that and relaxed again, and kept any form that was over 0.04 eV lower with no O–O or metal–metal bond. A wider search can still find lower ones. A sputtered or ALD film isn't made so, and its structure may differ.", "known_errors": "Against PySCF's r²SCAN with all electrons in 11 small molecules, the gradients at In, Ga and Zn were on average 10 to 12% too small with the usual potentials, and 2 to 4% with semicore ones, which free the next s and p shells. With either they were about 4% too small at O, and 3% too large at H. In four cells of amorphous InGaZnO₄, semicore potentials raised In's by 10%, Ga's by 9% and Zn's by 4%. No value here is corrected for that. In five defects' cells with the usual potentials, a cutoff of 600 eV or four k-points moved an element's in r²SCAN by under 1% on average. No larger cell was tried, and no second code has repeated a film.", "lab_check": "Against seven measured couplings of Zn, Ga and O in crystalline oxides and hydroxides, r²SCAN's median miss was 20%, which misses our bar of 15%, LAK's 20% and HSE06's 18%. r²SCAN's were 20 to 26% too small at three Ga, 43% at the one Zn, and up to 17% too large at three O. With semicore potentials, which we tried afterwards, its median miss was 18%. We found none at In or H, or in a film.", "series": "Quadrupole couplings: pairs of H in oxygen vacancies in amorphous In–Zn oxide (In:Zn = 5:1)", "cell": {"name": "cell 4, site 76", "atoms_with_no_defect": "In60 Zn12 O102", "side_Å": 13.25, "film's_density_g/cm³": 6.63}, "charge": "+2", "hydrogen_is": "one H on metal and a hydroxyl", "metals_about_the_vacant_site_in_the_perfect_film": "In3", "atoms_within_4_Å_of_the_defect_or_described_below,_by_their_numbers_in_this_cell,_xyz_in_Å": "the vacant site: -0.25 -0.04 -0.05; H 173: 0.00 0.00 0.00; H 174: 1.32 -0.51 2.24; O 80: 1.42 0.29 2.77; In 8: 1.46 -0.98 -0.26; O 170: 0.72 -2.47 1.25; In 7: -0.36 1.52 1.68; In 17: 1.98 -0.99 4.52; O 104: 3.28 -0.51 0.80; O 72: 0.27 -2.20 3.96; O 141: 1.28 2.21 0.71; In 35: -2.33 -0.99 -1.43; O 90: -1.67 -0.10 2.25; O 142: -1.60 -2.48 -0.14; Zn 64: -1.13 -1.94 1.82; In 28: 3.10 1.57 1.40; O 88: -1.92 0.88 -2.24; O 100: 3.17 -2.47 3.39; Zn 66: 1.36 -3.41 2.88; O 73: -0.09 -1.17 -2.80; O 163: -2.12 2.31 0.69; O 81: 2.60 -0.14 -1.93; In 5: -1.17 0.26 4.33; In 21: -1.82 2.80 -1.32; In 23: 4.50 -1.96 1.80; O 166: 1.81 -2.77 -1.32; O 172: 0.12 3.01 -1.96; O 125: 0.39 -0.07 5.69; O 99: -3.77 -0.87 0.27; O 86: -1.00 2.20 3.53; In 46: -3.67 0.92 1.47; In 32: 0.07 -3.89 -0.27; Zn 68: 1.15 3.71 -0.44; O 82: 3.14 0.43 5.58; O 115: 3.55 2.71 3.04", "nuclei": [{"nucleus": "²H of atom 173", "is": "an H on metal", "neighbours_(and_how_many_O_each_metal_has)": "In at 1.78 Å (4 O), In at 2.29 Å (5 O); nearest O at 2.65 and 2.81 Å", "C_Q_MHz": {"r²SCAN": 0.055, "LAK": 0.057, "HSE06": 0.056}, "η": {"r²SCAN": 0.22, "LAK": 0.22, "HSE06": 0.23}}, {"nucleus": "²H of atom 174", "is": "a hydroxyl's H", "neighbours_(and_how_many_O_each_metal_has)": "nearest O at 0.971 and 2.27 Å; its O has In at 2.24 Å (6 O), In at 2.42 Å (5 O), In at 2.51 Å (5 O)", "C_Q_MHz": {"r²SCAN": 0.284, "LAK": 0.284, "HSE06": 0.286}, "η": {"r²SCAN": 0.08, "LAK": 0.08, "HSE06": 0.08}}, {"nucleus": "¹⁷O of atom 80", "is": "a hydroxyl's O", "neighbours_(and_how_many_O_each_metal_has)": "In at 2.24 Å (6 O), In at 2.42 Å (5 O), In at 2.51 Å (5 O); H at 0.971 Å", "from_the_defect_Å": 0.97, "in_the_perfect_film": "In at 2.12 Å (6 O), In at 2.19 Å (5 O), In at 2.27 Å (6 O)", "moved_from_there_Å": 0.12, "in_the_perfect_film_in_r²SCAN": {"C_Q_MHz": 4.72, "η": 0.4}, "C_Q_MHz": {"r²SCAN": -6.14, "LAK": -6.57, "HSE06": -6.05}, "η": {"r²SCAN": 0.57, "LAK": 0.49, "HSE06": 0.6}}, {"nucleus": "¹¹⁵In of atom 8", "is": "the nearest metal to an H on metal", "neighbours": "O at 2.11, 2.16, 2.19 and 2.24 Å; H at 1.78 Å; nearest metal In at 3.17 Å", "from_the_defect_Å": 1.78, "in_the_perfect_film": "O at 2.04, 2.11, 2.15, 2.16 and 2.29 Å; nearest metal Zn at 3.12 Å", "moved_from_there_Å": 0.26, "in_the_perfect_film_in_r²SCAN": {"C_Q_MHz": -192, "η": 0.71}, "C_Q_MHz": {"r²SCAN": -279, "LAK": -275, "HSE06": -290}, "η": {"r²SCAN": 0.42, "LAK": 0.42, "HSE06": 0.43}}], "other_atoms_within_4_Å": {"columns": "the atom (and its neighbours), its distance from the defect in Å, C_Q in MHz in the perfect film in r²SCAN, the same here in r²SCAN, LAK and HSE06, and η here in r²SCAN", "rows": ["O 170 (In2Zn2) 2.27 -1.43 -1.25 -1.20 -1.28 0.67", "In 7 (5 O and 1 H, was 6 O) 2.29 -192 -316 -313 -336 0.31", "In 17 (6 O) 2.43 89 136 135 144 0.89", "O 104 (In3Zn) 2.43 2.56 2.62 2.52 2.78 0.22", "O 72 (In2Zn, was In2Zn2) 2.63 1.51 1.79 -1.60 1.97 0.99", "O 141 (In2Zn) 2.65 5.06 5.52 4.99 5.82 0.57", "In 35 (6 O) 2.67 -242 -274 -273 -289 0.36", "O 90 (In3Zn) 2.70 2.43 -1.09 -1.05 -1.09 0.50", "O 142 (In3Zn) 2.79 2.77 2.80 2.66 2.97 0.84", "Zn 64 (4 O, was 5 O) 2.81 16.6 17.0 17.5 17.5 0.55", "In 28 (5 O) 2.86 94 203 200 214 0.57", "O 88 (In4) 2.91 1.69 3.12 2.97 3.21 0.85", "O 100 (In3Zn) 2.93 1.19 1.17 1.05 1.35 0.25", "Zn 66 (4 O) 2.97 -23.5 -24.9 -25.1 -26.2 0.66", "O 73 (In4) 2.98 1.93 1.98 1.86 2.04 0.52", "O 163 (In4) 3.09 -2.55 -1.87 -1.75 -2.03 0.82", "O 81 (In3Zn) 3.24 2.94 -2.64 -2.46 -2.82 0.56", "In 5 (5 O) 3.34 218 211 210 220 0.76", "In 21 (5 O) 3.49 -136 -115 -114 -124 0.74", "In 23 (5 O) 3.52 231 220 218 230 0.38", "O 166 (In4) 3.56 1.89 2.11 1.92 2.34 0.53", "O 172 (In2Zn) 3.59 3.33 3.68 3.41 3.89 0.15", "O 125 (In4) 3.61 2.82 3.01 2.79 3.16 0.94", "O 99 (In4) 3.63 2.35 2.47 2.42 2.53 0.67", "O 86 (In3, was In4) 3.80 -2.29 2.60 2.29 2.85 0.71", "In 46 (5 O) 3.86 137 127 124 133 0.71", "In 32 (6 O) 3.86 216 170 169 180 0.91", "Zn 68 (4 O) 3.91 24.3 19.3 19.7 19.6 0.42", "O 82 (In4) 3.92 1.38 1.48 1.34 1.56 0.72", "O 115 (In3) 4.00 5.01 5.37 4.89 5.66 0.32"]}, "run_times": ["r²SCAN ground state, with core levels and field gradients, in VASP, 2 runs (174 to 175 atoms): 573 to 588 s each on 16 vCPUs (Intel Xeon).", "LAK ground state, with core levels and field gradients, in VASP (175 atoms): 906 s on 16 vCPUs (AMD EPYC).", "HSE06 ground state, with core levels and field gradients, in VASP (175 atoms): 2,883 s on 16 vCPUs (AMD EPYC)."]}